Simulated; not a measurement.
{"formula": "Sr2MnCrN4", "space_group": "Pmmn", "property": "altermagnetism and spin splitting", "method": {"name": "r²SCAN", "program": "dft", "known_error": "Its classing of a given order agreed with a second analysis for all 137 antiferromagnets in our tests, so it is as sure as the calculated order and structure."}, "notes": ["These values belong to the calculated collinear order, which may well not be the real one, and another order would have others.", "In the calculated order, spins are opposed in half of the Mn–Mn pairs at 5.16 Å and in half at 5.63 Å. The real crystal's pattern can be another.", "The remaining notes are on the crystal's structure and ground state.", "r²SCAN can choose the wrong magnetic order, or give one to a crystal that really has none."], "caution": "The crystal's structure or ground state is in some doubt; see the notes after the results.", "values": {"is_altermagnet": false, "largest_spin_moment_within_a_sphere_μB": 3.43}, "structure": {"origin_choice": 2, "cell": {"a": 5.661, "b": 6.902, "c": 6.018}, "sites": [["Sr", "4e", 0.25, 0.0026, 0.2531], ["Mn", "2a", 0.25, 0.25, 0.7143], ["Cr", "2b", 0.25, 0.75, 0.6852], ["N", "4e", 0.25, 0.5291, 0.8323], ["N", "4f", 0.5083, 0.25, 0.491]], "relaxed_in": "r²SCAN", "starting_structure": "a calculated one from the Alexandria database"}, "ground_state": {"method": "r²SCAN", "program": "dft", "energy_above_hull_meV_per_atom": 73, "magnetic_order": "antiferromagnetic"}, "notes_on_the_results": {"notes": ["It isn't an altermagnet, since a translation takes one spin's atoms to the other's, which makes the two spins' bands the same at every k-point. None of the orders that were searched is one.", "The remaining notes are on the crystal's structure and ground state.", "Without a U, the gap in r²SCAN of a compound with moments on an open d shell can be several times too narrow."]}}